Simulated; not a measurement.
{"formula": "Na2Fe(CO3)(PO4)", "space_group": "P2_1/m", "property": "orbital make-up of the electronic states", "method": {"name": "r²SCAN+U (U = 2.5 eV on Fe), with Löwdin's projections of the states", "program": "our DFT code", "known_error": "In our tests on eleven compounds of Cr to Ni, VASP's U, which acts on other orbitals than our DFT code's, gave the d states 1 to 9 points more of the valence edge, in one made the lowest empty state another band's, and moved the d states' centre up by up to 0.4 eV and the anion's p down by up to 0.6 in the five where those were compared, while another choice of orbitals often changes a share by 10 to 60% of itself."}, "notes": ["Our DFT code projects the states on free atoms' orbitals, made orthogonal by Löwdin's method, and our own script averages over energy, so counts and shares are approximate.", "A shell's centre is the mean energy of the middle 80% of its filled states, over all its element's atoms, and its marks are the means around their 10% and 90% points. Its count includes its share of the bonds, so a formally empty shell has one too.", "What a shell has below the lowest energy that is counted, as in the 2s bands of N, O and F, is left out, so its count can be short.", "Energies are from the valence-band top, and states are counted down to −12 eV. A shell may have gaps between its marks, so its centre is a mean and needn't be a level. Weight in a distant band can pull a mark far out, and the centre too.", "The U lowers the filled states of the shell that it acts on and raises the empty ones, so these figures depend on its size.", "The shares of the highest filled and the lowest empty state are means over any states that are degenerate with them. Those within 0.3 eV can differ, since a flatter band nearby can outweigh that state.", "The rest of the states lies in shells that aren't named, such as most elements' outer s, or in no orbital, as between the atoms. Most metals' empty p shells aren't projected on, so their neighbours' counts and shares take in part of that weight.", "The remaining notes are on the crystal's structure and ground state.", "In our tests on oxides, the gap in r²SCAN with a U missed measured ones by 0.5 eV on average, and was about as often too wide as too narrow.", "r²SCAN+U can choose the wrong magnetic order, or give one to a crystal that really has none."], "structure": {"cell": {"a": 5.176, "b": 6.514, "c": 8.914, "beta": 91.1}, "sites": [["Na", "4f", 0.2362, 0.0049, 0.2741], ["Fe", "2e", 0.213, 0.25, 0.8585], ["C", "2e", 0.2745, 0.25, 0.5813], ["P", "2e", 0.7162, 0.25, 0.0732], ["O", "2e", 0.0466, 0.25, 0.6392], ["O", "2e", 0.3163, 0.25, 0.4445], ["O", "2e", 0.4168, 0.25, 0.0502], ["O", "2e", 0.4612, 0.25, 0.6833], ["O", "2e", 0.8412, 0.25, 0.9173], ["O", "4f", 0.2001, 0.5587, 0.8388]], "relaxed_in": "r²SCAN+U (U = 2.5 eV on Fe)", "starting_structure": "a calculated one from the Materials Project"}, "values": {"filled_shells": {"Fe 3d": {"electrons_per_atom": 5.6, "centre_eV": -5.98, "lower_mark_eV": -7.7, "upper_mark_eV": -2.1}, "C 2p": {"electrons_per_atom": 1.4, "centre_eV": -5.74, "lower_mark_eV": -6.9, "upper_mark_eV": -5.0}, "P 3p": {"electrons_per_atom": 1.0, "centre_eV": -5.5, "lower_mark_eV": -7.1, "upper_mark_eV": -3.1}, "O 2p": {"electrons_per_atom": 5.0, "centre_eV": -3.21, "lower_mark_eV": -7.0, "upper_mark_eV": -0.9}}, "shares_within_0.3_eV_of_the_valence_band_top_percent": {"O 2p": 92, "Fe 3d": 6, "the rest": 1}, "shares_within_0.3_eV_of_the_conduction_band_bottom_percent": {"Fe 3d": 91, "O 2p": 7, "the rest": 1}, "shares_of_the_highest_filled_state_percent": {"O 2p": 93, "Fe 3d": 6, "the rest": 1}, "shares_of_the_lowest_empty_state_percent": {"Fe 3d": 93, "O 2p": 5, "P 3p": 1, "the rest": 1}}, "ground_state": {"method": "r²SCAN+U", "program": "our DFT code", "energy_above_hull_meV_per_atom": 3, "magnetic_order": "antiferromagnetic"}, "run_times": {"this_property": ["Our DFT code, r²SCAN+U single point with density of states (48 atoms, 45 k-points, 385-point k-mesh for the density of states, spin-polarised): 4.1 min on 16 vCPUs (AMD EPYC)."]}}